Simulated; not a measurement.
{"formula": "Ga2GeTe", "space_group": "I-42d", "property": "Seebeck coefficient against doping and temperature", "of": {"carriers": "electrons"}, "method": {"name": "Boltzmann equation at a constant relaxation time, on r²SCAN's bands with spin–orbit coupling and without rVV10", "program": "The DFT code and BoltzTraP2 26.3.1", "known_error": "In our tests on 18 doped crystals with gaps under 1 eV in r²SCAN, it missed 76 measured coefficients by 24 μV/K in the median, and nine in ten by under 100."}, "notes": ["BoltzTraP2 interpolated the bands from 214 k-points that symmetry leaves distinct, and misses further points near the edges by about 2 meV.", "Each mass is that of one parabolic band with as many electrons and the same conductivity or Seebeck coefficient. Those are of the electrons alone, and count the undoped crystal's own among them.", "The values without an axis are for grains of all orientations side by side.", "While one sign of carrier conducts, the coefficient depends on how the relaxation time changes with energy, and not on its length. The second set of values has scattering in proportion to the density of states, which in doped crystals missed measurements by more, nearly always falling short, and sometimes had the wrong sign.", "Doping only moves the Fermi level in the static crystal's bands, which is crude at 10²¹ per cm³. Phonon drag and polarons are left out, and whether the crystal can be so doped or so heated isn't calculated.", "The remaining notes are on the crystal's structure and ground state.", "Without spin–orbit coupling, a narrow gap in r²SCAN+rVV10 of a compound of Sb, Te, Hg or Tl can be too wide as well as too narrow.", "With spin–orbit coupling a gap in r²SCAN+rVV10 is usually too narrow, so it needn't be nearer the real one than the gap without."], "caution": "Some of these results are doubtful; see the notes after them.", "structure": {"cell": {"a": 5.934, "c": 11.879}, "sites": [["Ga", "8d", 0.2056, 0.25, 0.125], ["Ge", "4a", 0, 0, 0], ["Te", "4b", 0, 0, 0.5]], "relaxed_in": "r²SCAN+rVV10", "starting_structure": "a calculated one from the Alexandria database"}, "values": {"net_doping_per_cm3": [1e+18, 1e+19, 1e+20, 1e+21], "seebeck_coefficient_microvolt_per_K": {"300 K": [-160, -152, -86, null], "600 K": [-404, -271, -154, null], "900 K": [-481, -368, -213, null]}, "seebeck_coefficient_with_scattering_by_density_of_states_microvolt_per_K": {"300 K": [-79, 43, -26, null], "600 K": [-203, -45, 8, null], "900 K": [-297, -130, -9, null]}, "seebeck_coefficient_by_axis_microvolt_per_K": {"a": {"300 K": [-160, -150, -86, null], "600 K": [-402, -270, -155, null], "900 K": [-481, -368, -214, null]}, "c": {"300 K": [-162, -155, -88, null], "600 K": [-408, -274, -153, null], "900 K": [-481, -366, -209, null]}}, "conductivity_over_relaxation_time_1e18_per_ohm_m_s": {"300 K": [0.45, 2.6, 18, null], "600 K": [0.26, 2.2, 17, null], "900 K": [0.22, 1.8, 15, null]}, "conductivity_over_relaxation_time_by_axis_1e18_per_ohm_m_s": {"a": {"300 K": [0.46, 2.7, 18, null], "600 K": [0.27, 2.2, 17, null], "900 K": [0.23, 1.8, 16, null]}, "c": {"300 K": [0.41, 2.4, 17, null], "600 K": [0.24, 2.1, 16, null], "900 K": [0.21, 1.7, 14, null]}}, "undoped_seebeck_coefficient_microvolt_per_K": {"600 K": -406, "900 K": -288}, "undoped_seebeck_coefficient_with_scattering_by_density_of_states_microvolt_per_K": {"600 K": -524, "900 K": -352}, "undoped_seebeck_coefficient_by_axis_microvolt_per_K": {"a": {"600 K": -403, "900 K": -286}, "c": {"600 K": -412, "900 K": -291}}, "undoped_conductivity_over_relaxation_time_1e18_per_ohm_m_s": {"600 K": 0.0058, "900 K": 0.11}, "undoped_conductivity_over_relaxation_time_by_axis_1e18_per_ohm_m_s": {"a": {"600 K": 0.0059, "900 K": 0.11}, "c": {"600 K": 0.0054, "900 K": 0.1}}, "undoped_carriers_of_each_sign_per_cm3": {"600 K": 1.7e+16, "900 K": 4.2e+17}, "fermi_level_above_the_conduction_band_bottom_eV": {"300 K": [0.06, 0.16, 0.28, null], "600 K": [-0.04, 0.09, 0.25, null], "900 K": [-0.17, 0.0, 0.2, null]}, "conductivity_mass_in_electron_masses": {"300 K": [0.063, 0.11, 0.16, null], "600 K": [0.11, 0.13, 0.17, null], "900 K": [0.15, 0.16, 0.18, null]}, "seebeck_mass_in_electron_masses": {"300 K": [0.067, 0.29, 0.65, null], "600 K": [0.25, 0.4, 0.69, null], "900 K": [0.53, 0.58, 0.77, null]}, "highest_power_factor_over_relaxation_time_1e10_W_per_m_K2_s": {"300 K": 15, "600 K": 53, "900 K": 100}, "doping_at_that_power_factor_per_cm3": {"300 K": 7e+20, "600 K": 8e+20, "900 K": 1e+21}, "seebeck_coefficient_at_that_power_factor_microvolt_per_K": {"300 K": -40, "600 K": -73, "900 K": -100}, "with_a_coefficient_of_at_least_100_microvolt_per_K": {"highest_power_factor_over_relaxation_time_1e10_W_per_m_K2_s": {"300 K": 14, "600 K": 46}, "doping_at_that_power_factor_per_cm3": {"300 K": 7e+19, "600 K": 3e+20}, "seebeck_coefficient_at_that_power_factor_microvolt_per_K": {"300 K": -101, "600 K": -100}}, "gap_of_these_bands_eV": 0.62}, "ground_state": {"method": "r²SCAN+rVV10", "program": "dft", "energy_above_hull_meV_per_atom": 0, "magnetic_order": "none"}, "notes_on_the_results": {"notes": ["The undoped crystal's own electrons and holes change the coefficient by 10 μV/K or more up to 10¹⁸ per cm³ at 900 K, and the second set's often at heavier doping and lower temperature too. Those values hang on the gap, and on giving electrons and holes the same relaxation time. r²SCAN usually makes a gap too narrow. HSE06 gives these bands a gap of 1.00 eV.", "The bands have a gap of 0.62 eV, against a gap of 0.79 eV without spin–orbit coupling.", "Within 0.3 eV of their bottom, the conduction bands have minima at Γ (one valley) and at the zone-boundary point k = (0.5, 0.5, 0) (2 valleys, shared by 2 bands, 0.17 eV higher). Here k is in the reciprocal axes of the conventional cell. Valleys with a barrier of under 15 meV between them count as one.", "The undoped values hang on the gap, and the coefficient above all on the assumption that electrons and holes have the same relaxation time. At 600 K they hold only for a perfect crystal, since a real one's defects can outnumber so few carriers. At 300 K the gap is too wide for the sums to give them.", "A null Seebeck coefficient at one doping is where the Fermi level would lie over 0.5 eV beyond the gap, which wasn't calculated.", "The highest power factor is sought among the dopings of 10¹⁷ to 10²¹ per cm³ that give the coefficient the carriers' own sign, and leave the Fermi level within 0.5 eV of the gap. At 300, 600 and 900 K it is still rising at one of those limits. At 300 and 600 K its coefficient is under 100 μV/K in size, so the carriers' own conduction of heat would leave a poor thermoelectric."]}, "run_times": {"this_property": ["r²SCAN single point, 2 runs (8 atoms): 12 s (75 k-points) and 16 s (200 k-points) on 4 vCPUs (Intel Xeon).", "r²SCAN single point with band energies, 2 runs (8 atoms, 147 k-points): 22 s (bands at 70 k-points) and 23 s (bands at 3 k-points) on 4 vCPUs (Intel Xeon).", "r²SCAN+SOC single point with band energies, 4 runs (8 atoms, 5×5×5 k-mesh): from 16 s (bands at 22 k-points) to 43 s (bands at 108 k-points) on 16 vCPUs (AMD EPYC), summing to 1.9 min.", "BoltzTraP2, band interpolation and Boltzmann transport (8 atoms, 18 bands, 214 irreducible k-points): 13 s on 4 vCPUs (AMD EPYC).", "BoltzTraP2, band interpolation and search for valleys (8 atoms, 18 bands, 214 irreducible k-points): 11 s on 4 vCPUs (AMD EPYC).", "Together these used 37 vCPU-minutes."]}}